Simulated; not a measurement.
{"formula": "CaMo2O4", "space_group": "Pnma", "property": "Bader charges", "method": {"name": "r²SCAN+U (U = 2.7 eV on Mo), with Bader's analysis of the density", "program": "our DFT code", "known_error": "In our tests on over 100 crystals, our DFT code's and VASP's mean charges of an element differed by 0.01 e in the median, and by about 0.3 e at most, in perchlorates, where our DFT code's match a calculation with all the electrons."}, "notes": ["A Bader charge is not an oxidation state: in a salt it's usually smaller, and in an alloy it also counts how the atoms share the space.", "Our own script averages the atoms' charges, and gives any maximum of the density on a bond between two like atoms of a non-metal or metalloid to those atoms.", "The remaining notes are on the crystal's structure and ground state.", "The gap in r²SCAN+U may be too narrow, but a U on Mo or W can also open a gap in a crystal that is really a metal.", "r²SCAN+U can choose the wrong magnetic order, or give one to a crystal that really has none."], "caution": "The crystal's structure or ground state is in some doubt; see the notes after the results.", "values": {"mean_charges_e": {"Ca": 1.57, "Mo": 1.91, "O": -1.35}, "mean_basin_volumes_Å3": {"Ca": 11.1, "Mo": 12.3, "O": 11.9}}, "structure": {"cell": {"a": 9.511, "b": 3.102, "c": 11.322}, "sites": [["Ca", "4c", 0.2396, 0.25, 0.1564], ["Mo", "4c", 0.0604, 0.25, 0.3844], ["Mo", "4c", 0.0876, 0.25, 0.8985], ["O", "4c", 0.0897, 0.25, 0.5742], ["O", "4c", 0.297, 0.25, 0.8229], ["O", "4c", 0.3792, 0.25, 0.5305], ["O", "4c", 0.4722, 0.25, 0.2839]], "relaxed_in": "r²SCAN+U (U = 2.7 eV on Mo)", "starting_structure": "a calculated one from the Materials Project"}, "ground_state": {"method": "r²SCAN+U", "program": "our DFT code", "energy_above_hull_meV_per_atom": 0, "magnetic_order": "antiferromagnetic"}, "notes_on_the_results": {"notes": ["The remaining notes are on the crystal's structure and ground state.", "The lowest calculated mixture of competing phases rests on the fitted energy of Mo, with which that metal's compounds are usually off by 0.1 eV for each of its atoms, and seldom by over 0.3. Alloys and other metal-rich compounds of Mo are left out in r²SCAN+U, and one of them might lower the mixture.", "In its magnetic order, a distortion shifts atoms by up to 0.03 Å, which is averaged out in the structure that is given.", "A U works against bonds between atoms of Mo or W, and favours moments in their place: in our tests with r²SCAN, it removed the pairs of MoO₂'s measured structure, and took the real La₂Mo₂O₇ from 9 to 67 meV per atom above the hull. Here such atoms have moments and lie near enough to bond, so those moments, the structure and any gap may be false, and the crystal may seem more stable than it is."]}, "run_times": {"this_property": ["Our DFT code, r²SCAN+U single point with Bader charges (56 atoms, 60 k-points, spin-polarised): 97 s on 16 vCPUs (AMD EPYC)."]}}